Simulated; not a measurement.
{"formula": "Nd2Cu(SO4)2(TeO3)2", "space_group": "P-1", "property": "band gap and magnetic moments under pressure", "method": {"name": "r²SCAN, from cells of slightly less and more volume with the shape and atoms relaxed, at 0 K", "program": "our DFT code", "known_error": "In our tests of r²SCAN on nine mostly stiff crystals without moments, the gap's dE/d ln V was on average 1.0 eV from the measured one and its dE/dP 7 meV per GPa, though a soft crystal's error per GPa can be many times that, and those tests say nothing of a magnet's slopes; none of those tests used our PAW files with 4f in the core."}, "notes": ["With 4f held in the core, the band edges are those of the other electrons, and the real crystal may have a 4f level between them.", "The slopes leave out spin–orbit coupling, which can change them.", "The remaining notes are on the crystal's structure and ground state.", "Nd is calculated as trivalent, with its 4f electrons held in the core, so their moment and levels are left out. Its PAW file is pslibrary's, regenerated with an added f projector that was set by agreement with VASP.", "The ground state's values with spin–orbit coupling are our DFT code's without it, plus the changes that VASP finds in r²SCAN, since our DFT code can't add it with our PAW files that hold 4f electrons in the core.", "r²SCAN can choose the wrong magnetic order, or give one to a crystal that really has none."], "caution": "The crystal's structure or ground state is in some doubt; see the notes after the results.", "values": {"gap_slope_with_pressure_meV_per_GPa": 42.5, "gap_slope_with_log_volume_eV": -2.11, "least_direct_gap_slope_with_log_volume_eV": -2.08, "log_moment_slope_with_log_volume": -0.05, "hydrostatic_bulk_modulus_GPa": 49.7}, "structure": {"cell": {"a": 5.232, "b": 8.027, "c": 8.329, "alpha": 62.01, "beta": 74.24, "gamma": 85.66}, "sites": [["Nd", "2i", 0.0685, 0.2489, 0.5198], ["Cu", "1a", 0, 0, 0], ["Te", "2i", 0.4912, 0.7333, 0.1467], ["S", "2i", 0.2532, 0.7444, 0.7562], ["O", "2i", 0.1339, 0.7461, 0.9353], ["O", "2i", 0.1488, 0.5838, 0.7466], ["O", "2i", 0.1799, 0.9163, 0.5977], ["O", "2i", 0.2547, 0.9279, 0.1496], ["O", "2i", 0.2649, 0.5641, 0.3815], ["O", "2i", 0.2706, 0.1842, 0.7669], ["O", "2i", 0.4553, 0.2594, 0.2777]], "relaxed_in": "r²SCAN", "starting_structure": "a measured one from the Crystallography Open Database"}, "ground_state": {"method": "r²SCAN", "program": "our DFT code", "energy_above_hull_meV_per_atom": 0, "band_gap_eV": 1.77, "band_gap_with_spin_orbit_eV": 1.76, "magnetic_order_without_4f_moments": "antiferromagnetic"}, "notes_on_the_results": {"notes": ["With 2% less and more volume (steps of 0.02 in ln V), and the shape and atoms relaxed, in the same magnetic order, the pressure changes by +1.11 and −0.88 GPa, which is a bulk modulus of 49.7 GPa. Each 1% of volume changes a by 0.29%, b by 0.27% and c by 0.30%, and the angles too.", "The r²SCAN gap changes by +40 meV when squeezed and by −44 meV when stretched, so dE/d ln V is −2.11 eV and dE/dP is 42.5 meV per GPa.", "The least direct gap changes by +41 meV when squeezed and by −43 meV when stretched, so its dE/d ln V is −2.08 eV and its dE/dP is 41.9 meV per GPa.", "The integral of the spin density's size, which is 0.05 μB per atom, changes by +0.09% when squeezed and by −0.11% when stretched, so d ln m/d ln V is −0.05.", "The remaining notes are on the crystal's structure and ground state.", "Without a U, the gap in r²SCAN of a compound with moments on an open d shell can be several times too narrow."]}, "run_times": {"this_property": ["Our DFT code, r²SCAN relaxation in a fixed cell, 9 runs (42 atoms, 72 k-points, spin-polarised): from 3.0 min (6 steps) to 4.1 min (7 steps) on 16 vCPUs (AMD EPYC), summing to 33 min.", "Our DFT code, r²SCAN single point with band energies, 3 runs (42 atoms, 72 k-points, spin-polarised): from 69 s to 86 s (both of those: bands at 22 k-points) on 16 vCPUs (AMD EPYC), summing to 3.8 min.", "Together these used 9.7 vCPU-hours."]}}